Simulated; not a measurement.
{"formula": "Cs2HgIBr3", "space_group": "P2_1/m", "property": "refractive index and optical absorption", "method": {"name": "r²SCAN+rVV10 by independent particles, moved to HSE06's gap, without excitons, local fields, phonons or spin–orbit coupling", "program": "dft", "known_error": "In our tests on 54 crystals with direct gaps over 1.2 eV, it missed the refractive index measured below the gap by 3% on average, while Abbe numbers were about a quarter too high, and absorption near the edge was often only half the measured."}, "notes": ["If p, d or f levels of Hg and I form a band edge, spin–orbit coupling mixes them, which can shrink the spread between polarisations.", "The onsets share the error of HSE06's gap. In our tests on 150 semiconductors to which it gave 1 to 4 eV, HSE06 missed the measured gap by 0.3 eV on average, and was up to about 1 eV too narrow in ionic ones.", "The remaining notes are on the crystal's structure and ground state.", "The gap of a halide in r²SCAN+rVV10 is typically 25 to 35% too narrow, by our tests.", "With spin–orbit coupling a gap in r²SCAN+rVV10 is usually too narrow, so it needn't be nearer the real one than the gap without."], "caution": "Some of these results are doubtful; see the notes after them.", "structure": {"cell": {"a": 7.416, "b": 7.807, "c": 10.642, "beta": 111.93}, "sites": [["Cs", "2e", 0.1943, 0.25, 0.0352], ["Cs", "2e", 0.253, 0.25, 0.5822], ["Hg", "2e", 0.7917, 0.25, 0.205], ["I", "2e", 0.6026, 0.25, 0.3825], ["Br", "2e", 0.624, 0.25, 0.9382], ["Br", "4f", -0.0445, 0.0097, 0.7309]], "relaxed_in": "r²SCAN+rVV10", "starting_structure": "a calculated one, made by putting other elements into a structure from the Materials Project or the Crystallography Open Database and relaxing it with the learned potential PET-OMat"}, "values": {"refractive_index_at_long_wavelengths": 1.85, "electronic_permittivity": 3.43, "refractive_index_at_589_nm": 1.92, "refractive_index_at_589_nm_by_polarisation": {"along b": 1.88, "at 38° from a": 1.89, "at 16° from c": 1.98}, "birefringence_at_long_wavelengths": 0.087, "birefringence_at_589_nm": 0.098, "abbe_number": 17, "onset_of_direct_absorption_at_1_per_μm_eV": 3.39, "onset_above_band_gap_eV": 0.04, "onset_of_direct_absorption_at_10_per_μm_eV": 3.81, "direct_absorption_at_589_nm_per_μm": 0, "efficiency_of_an_ideal_solar_cell_0.5_μm_thick_by_direct_absorption_percent": 1.8}, "ground_state": {"method": "r²SCAN+rVV10", "program": "dft", "energy_above_hull_meV_per_atom": 6, "magnetic_order": "none"}, "notes_on_the_results": {"notes": ["Every transition is moved up by 0.71 eV, which makes the least direct gap 3.35 eV, as in HSE06. That is also its band gap.", "The transition across r²SCAN+rVV10's least direct gap, at Γ, is allowed: its Kane energy 2|p|²/m is 1.27 eV, as a mean over polarisations. Another strong transition lies only 0.05 eV higher, and isn't counted.", "Some polarisation reaches 1 per μm at 3.36 eV, and at 3.71 eV all of them do, a spread of 0.35 eV. The first polarisation lies along b and the last at 27° from c, 90° apart.", "Up to 10 eV, the mean ε₂, smoothed by 0.1 eV, has peaks of 2.3 at 4.3 eV, 2.1 at 5.7 eV and 4.6 at 7.9 eV.", "Spin–orbit coupling, which is left out, narrows the least direct gap by 0.22 eV, and may move the onsets by as much."]}, "run_times": {"this_property": ["HSE06 single point with band energies (14 atoms, 3×3×3 k-mesh, bands at 7 k-points): 62 s on 32 vCPUs (Intel Xeon).", "r²SCAN+rVV10 single point with independent-particle optics (14 atoms, 30 k-points, 171 bands, k·p interpolation between the k-points): 2.7 min on 4 vCPUs (Intel Xeon).", "r²SCAN+rVV10 single point with independent-particle optics (14 atoms, 30 k-points, 1 k-point for the optics, 37 empty bands): 79 s on 4 vCPUs (Intel Xeon).", "Together these used 49 vCPU-minutes."]}}